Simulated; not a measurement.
{"formula": "YPd2GeSi", "space_group": "I4mm", "property": "plasma frequency and Fermi velocity", "method": {"name": "r²SCAN", "program": "The DFT code and BoltzTraP2 26.3.1", "known_error": "In our tests on 28 metals, its plasma frequencies missed the measured ones by 13% in the median and were mostly too high, most of all in the magnets Fe and FeSn, at 1.7 and 2.6 times the measured."}, "notes": ["BoltzTraP2 interpolated the bands from 210 irreducible k-points. The sums over the Fermi surface are at 300 K, without spin–orbit coupling. The plasma frequency is Drude's, unscreened. All electrons are taken to have one mean free path λ, which isn't calculated. Correlations that make electrons heavier are left out."], "values": {"plasma_frequency_eV": 5.49, "rms_fermi_velocity_1e5_m_per_s": 6.82, "resistivity_times_mean_free_path_1e-16_ohm_m2": 11.4, "lowest_plasma_frequency_eV": 4.65, "highest_plasma_frequency_eV": 6.87, "resistivity_times_mean_free_path_along_best_axis_1e-16_ohm_m2": 7.7, "resistivity_times_mean_free_path_along_worst_axis_1e-16_ohm_m2": 15.1}, "structure": {"cell": {"a": 4.177, "c": 10.056}, "sites": [["Y", "2a", 0, 0, 0], ["Pd", "4b", 0, 0.5, 0.2444], ["Ge", "2a", 0, 0, 0.3863], ["Si", "2a", 0, 0, 0.6222]], "relaxed_in": "r²SCAN", "starting_structure": "a calculated one from the Open Quantum Materials Database"}, "ground_state": {"method": "r²SCAN", "program": "dft", "energy_above_hull_meV_per_atom": 0, "magnetic_order": "none"}, "notes_on_the_results": {"notes": ["The plasma frequency is 4.65 eV in the ab plane and 6.87 along c, with a root mean square of 5.49. On their own k-mesh, these sums have 0.43 states per eV and atom at the Fermi level.", "The resistivity times λ is 15.1 × 10⁻¹⁶ Ω m² in the ab plane and 7.70 along c, with a harmonic mean of 11.4."]}, "run_times": {"this_property": ["r²SCAN single point with band energies, 3 runs (5 atoms, 512 k-points): from 13 s (bands at 89 k-points) to 28 s (bands at 320 k-points) on 4 vCPUs (AMD EPYC), summing to 59 s.", "BoltzTraP2, band interpolation and Boltzmann transport, 2 runs (5 atoms): 9 s (3 bands, 89 irreducible k-points) and 10 s (4 bands, 210 irreducible k-points) on 4 vCPUs (Intel Xeon).", "Together these used 5.2 vCPU-minutes."]}}